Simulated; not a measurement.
{"formula": "Ca2Nb3Ge4", "space_group": "P2_1/c", "property": "orbital make-up of the electronic states", "method": {"name": "r²SCAN, with Löwdin's projections of the states", "program": "our DFT code", "known_error": "In our tests on 61 crystals, our DFT code and VASP agreed within 0.05 eV on a centre and 1 point on a share nine times in ten, but another choice of orbitals often changes a share by 10 to 60% of itself, and typically moves a centre by 0.1 eV, or by 0.3 for an early metal's d and 0.7 for a metal's p."}, "notes": ["Our DFT code projects the states on free atoms' orbitals, made orthogonal by Löwdin's method, and our own script averages over energy, so counts and shares are approximate.", "A shell's centre is the mean energy of the middle 80% of its filled states, over all its element's atoms, and its marks are the means around their 10% and 90% points. Its count includes its share of the bonds, so a formally empty shell has one too.", "Energies are from the Fermi level, and states are counted down to −17 eV. A shell may have gaps between its marks, so its centre is a mean and needn't be a level. Weight in a distant band can pull a mark far out, and the centre too.", "Densities of states are of both spins, and are converged to about 5%, except beside narrow peaks and in dips. Those at the Fermi level are averaged over about 0.1 eV, so beside a steep edge they take in its tail.", "The rest of the states lies in shells that aren't named, such as most elements' outer s, or in no orbital, as between the atoms. Most metals' empty p shells aren't projected on, so their neighbours' counts and shares take in part of that weight.", "The empty d shell of Ca is projected on for the shares, and not for the counts.", "The d shell of Ca is wide enough to take in part of the neighbours' states, so its weight at the Fermi level can be too high."], "structure": {"cell": {"a": 7.21, "b": 7.203, "c": 7.029, "beta": 108.97}, "sites": [["Ca", "4e", 0.3197, 0.1653, 0.4413], ["Nb", "2a", 0, 0, 0], ["Nb", "4e", 0.2371, 0.6793, 0.2489], ["Ge", "4e", 0.012, 0.1316, 0.6353], ["Ge", "4e", 0.4124, 0.5386, 0.6315]], "relaxed_in": "r²SCAN", "starting_structure": "a calculated one from the Alexandria database"}, "values": {"filled_shells": {"Nb 4d": {"electrons_per_atom": 4.4, "centre_eV": -2.01, "lower_mark_eV": -5.5, "upper_mark_eV": -0.4}, "Ge 4s": {"electrons_per_atom": 1.4, "centre_eV": -8.82, "lower_mark_eV": -10.3, "upper_mark_eV": -5.8}, "Ge 4p": {"electrons_per_atom": 3.2, "centre_eV": -2.74, "lower_mark_eV": -5.1, "upper_mark_eV": -1.0}}, "states_at_the_fermi_level_per_eV_per_atom": 0.56, "mean_states_per_eV_per_atom_in_ranges_from_the_fermi_level": {"−1.5 to 0 eV": 0.62, "−0.3 to 0 eV": 0.5, "0 to 0.3 eV": 0.53, "0 to 1.5 eV": 0.44}, "shares_at_the_fermi_level_percent": {"Nb 4d": 67, "Ca 3d": 14, "Ge 4p": 13, "Ge 4s": 1, "the rest": 5}, "states_at_the_fermi_level_per_eV_per_atom_of_its_element": {"Ca 3d": 0.36, "Nb 4d": 1.11, "Ge 4s": 0.015, "Ge 4p": 0.17}}, "ground_state": {"method": "r²SCAN", "program": "our DFT code", "energy_above_hull_meV_per_atom": 65, "magnetic_order": "none"}, "notes_on_the_results": {"notes": ["Within 1.5 eV of the Fermi level the density of states, per eV and atom and averaged over about 0.1 eV, is highest (0.87) at the lower end of that range. Within 1.5 eV of the Fermi level it is lowest (0.19) at +0.75 eV."]}, "run_times": {"this_property": ["Our DFT code, r²SCAN single point with density of states, 2 runs (18 atoms, 150 k-points, 900-point k-mesh for the density of states): 97 s to 2.2 min each on 16 vCPUs (Intel Xeon).", "Of these, the runs added for the analysis of the shells (methods run: r²SCAN) used 26 vCPU-minutes.", "Of these, the runs added for the analysis of the Fermi level (methods run: r²SCAN) used 35 vCPU-minutes.", "A calculation may also rest on runs that weren't added for it."]}}